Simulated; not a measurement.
{"formula": "Mg2Sn2AsP3", "space_group": "C2", "property": "Seebeck coefficient against doping and temperature", "of": {"carriers": "electrons"}, "method": {"name": "Boltzmann equation at a constant relaxation time, on r²SCAN's bands with spin–orbit coupling and without rVV10", "program": "The DFT code and BoltzTraP2 26.3.1"}, "notes": ["BoltzTraP2 interpolated the bands from 494 k-points that symmetry leaves distinct, and misses further points near the edges by about 2 meV.", "Each mass is that of one parabolic band with as many electrons and the same conductivity or Seebeck coefficient.", "The values without an axis are for grains of all orientations side by side. In so low a symmetry the axes are the conductivity's principal ones, which are found anew at each doping and temperature.", "While one sign of carrier conducts, the coefficient depends on how the relaxation time changes with energy, and not on its length. The second set of values has scattering in proportion to the density of states, which in doped crystals missed measurements by more, nearly always falling short, and sometimes had the wrong sign.", "Doping only moves the Fermi level in the static crystal's bands, which is crude at 10²¹ per cm³. Phonon drag and polarons are left out, and whether the crystal can be so doped or so heated isn't calculated.", "The remaining notes are on the crystal's structure and ground state.", "The gap in r²SCAN+rVV10 is typically 20 to 30% too narrow, by our tests."], "caution": "Some of these results are doubtful; see the notes after them.", "structure": {"cell": {"a": 12.981, "b": 5.911, "c": 5.949, "beta": 117.08}, "sites": [["Mg", "4c", 0.129, 0, 0.871], ["Sn", "4c", 0.1257, 0.4899, 0.3791], ["As", "2a", 0, 0.7481, 0], ["P", "2b", 0, 0.2456, 0.5], ["P", "4c", 0.2496, 0.2421, 0.2555]], "relaxed_in": "r²SCAN+rVV10", "starting_structure": "a calculated one from the Open Quantum Materials Database"}, "values": {"net_doping_per_cm3": [1e+18, 1e+19, 1e+20, 1e+21], "seebeck_coefficient_microvolt_per_K": {"300 K": [-259, -100, -99, -64], "600 K": [-402, -235, -182, -115], "900 K": [-578, -392, -260, -152]}, "seebeck_coefficient_with_scattering_by_density_of_states_microvolt_per_K": {"300 K": [-205, -56, 68, -8], "600 K": [-301, -121, 14, 27], "900 K": [-400, -208, -46, 39]}, "seebeck_coefficient_by_axis_microvolt_per_K": {"best conducting": {"300 K": [-260, -101, -99, -66], "600 K": [-403, -236, -184, -119], "900 K": [-581, -396, -265, -157]}, "second": {"300 K": [-259, -100, -99, -68], "600 K": [-403, -237, -186, -121], "900 K": [-584, -398, -268, -159]}, "third": {"300 K": [-259, -100, -98, -58], "600 K": [-400, -233, -176, -103], "900 K": [-567, -381, -247, -135]}}, "conductivity_over_relaxation_time_1e18_per_ohm_m_s": {"300 K": [0.16, 1.5, 8.6, 53], "600 K": [0.13, 1.2, 7.5, 48], "900 K": [0.079, 0.75, 6.1, 43]}, "conductivity_over_relaxation_time_by_axis_1e18_per_ohm_m_s": {"best conducting": {"300 K": [0.17, 1.5, 9.2, 56], "600 K": [0.13, 1.2, 7.9, 52], "900 K": [0.083, 0.79, 6.5, 46]}, "second": {"300 K": [0.16, 1.5, 8.6, 55], "600 K": [0.13, 1.2, 7.6, 50], "900 K": [0.08, 0.77, 6.3, 45]}, "third": {"300 K": [0.16, 1.4, 8.2, 48], "600 K": [0.12, 1.1, 7.0, 42], "900 K": [0.073, 0.7, 5.5, 36]}}, "undoped_seebeck_coefficient_microvolt_per_K": {"900 K": -391}, "undoped_seebeck_coefficient_with_scattering_by_density_of_states_microvolt_per_K": {"900 K": -857}, "undoped_seebeck_coefficient_by_axis_microvolt_per_K": {"best conducting": {"900 K": -300}, "second": {"900 K": -418}, "third": {"900 K": -472}}, "undoped_conductivity_over_relaxation_time_1e18_per_ohm_m_s": {"900 K": 0.00028}, "undoped_conductivity_over_relaxation_time_by_axis_1e18_per_ohm_m_s": {"best conducting": {"900 K": 0.00031}, "second": {"900 K": 0.00028}, "third": {"900 K": 0.00025}}, "undoped_carriers_of_each_sign_per_cm3": {"900 K": 2500000000000000.0}, "fermi_level_above_the_conduction_band_bottom_eV": {"300 K": [-0.01, 0.09, 0.27, 0.42], "600 K": [-0.09, 0.04, 0.21, 0.4], "900 K": [-0.25, -0.06, 0.13, 0.36]}, "conductivity_mass_in_electron_masses": {"300 K": [0.17, 0.19, 0.33, 0.53], "600 K": [0.22, 0.24, 0.38, 0.59], "900 K": [0.36, 0.37, 0.46, 0.66]}, "seebeck_mass_in_electron_masses": {"300 K": [0.16, 0.17, 0.76, 2.2], "600 K": [0.25, 0.3, 0.88, 2.1], "900 K": [0.64, 0.7, 1.1, 2.1]}, "highest_power_factor_over_relaxation_time_1e10_W_per_m_K2_s": {"300 K": 22, "600 K": 64, "900 K": 98}, "doping_at_that_power_factor_per_cm3": {"300 K": 1e+21, "600 K": 1e+21, "900 K": 1e+21}, "seebeck_coefficient_at_that_power_factor_microvolt_per_K": {"300 K": -64, "600 K": -115, "900 K": -152}, "with_a_coefficient_of_at_least_100_microvolt_per_K": {"highest_power_factor_over_relaxation_time_1e10_W_per_m_K2_s": {"300 K": 15}, "doping_at_that_power_factor_per_cm3": {"300 K": 2e+20}, "seebeck_coefficient_at_that_power_factor_microvolt_per_K": {"300 K": -100}}, "gap_of_these_bands_eV": 1.58}, "ground_state": {"method": "r²SCAN+rVV10", "program": "dft", "energy_above_hull_meV_per_atom": 2, "magnetic_order": "none"}, "notes_on_the_results": {"notes": ["The bands have a gap of 1.58 eV, against a gap of 1.60 eV without spin–orbit coupling.", "Within 0.3 eV of their bottom, the conduction bands have minima at Γ (one valley), at a point near k = (1, 0.11, 0) (2 valleys, 0.26 eV higher), at the zone-boundary point k = (0.5, 0.5, −0.5) (2 valleys, 0.26 eV higher), at the zone-boundary point k = (0.5, 0.5, −0.5) (2 valleys, 0.29 eV higher) and further off at other points. Here k is in the reciprocal axes of the conventional cell. Valleys with a barrier of under 15 meV between them count as one.", "The undoped values hang on the gap, and the coefficient above all on the assumption that electrons and holes have the same relaxation time. At 900 K they hold only for a perfect crystal, since a real one's defects can outnumber so few carriers. At 900 K the coefficient can be tens of μV/K off, since the sums count no state over 18 kT from the Fermi level. At 300 and 600 K the gap is too wide for the sums to give them.", "The highest power factor is sought among the dopings of 10¹⁷ to 10²¹ per cm³ that give the coefficient the carriers' own sign, and leave the Fermi level within 0.5 eV of the gap. At 300, 600 and 900 K it is still rising at one of those limits. At 300 K its coefficient is under 100 μV/K in size, so the carriers' own conduction of heat would leave a poor thermoelectric."], "on_the_method": {"known_error": "In our only tests with gaps over 1 eV in r²SCAN, on three oxides and TiCoSb, whose gaps reach 2.2 eV, it fell short of all 14 measured coefficients, typically by a third."}}, "run_times": {"this_property": ["r²SCAN single point, 2 runs (8 atoms): 9 s (48 k-points) and 20 s (200 k-points) on 4 vCPUs (AMD EPYC).", "r²SCAN single point with band energies, 2 runs (8 atoms, 48 k-points): 12 s (bands at 20 k-points) and 25 s (bands at 106 k-points) on 4 vCPUs (AMD EPYC).", "r²SCAN+SOC single point with band energies, 4 runs (8 atoms, 48 k-points): from 17 s (bands at 18 k-points) to 47 s (bands at 240 k-points) on 16 vCPUs (AMD EPYC), summing to 2.2 min.", "BoltzTraP2, band interpolation and Boltzmann transport (8 atoms, 18 bands, 494 irreducible k-points): 41 s on 4 vCPUs (AMD EPYC).", "BoltzTraP2, band interpolation and search for valleys (8 atoms, 18 bands, 494 irreducible k-points): 34 s on 4 vCPUs (AMD EPYC).", "Together these used 44 vCPU-minutes."]}}